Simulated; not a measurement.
{"formula": "La5GaTe8", "space_group": "I-4", "property": "spin–orbit splittings at the band edges", "method": {"name": "r²SCAN with spin–orbit coupling", "program": "dft", "known_error": "In our tests on 11 semiconductors with no atom heavier than tellurium, r²SCAN's split-off energies were typically 5% under the measured ones (in Carrier and Wei, arXiv:cond-mat/0403409), while its gaps are usually too narrow, and its spin splittings have had only one test against measurement (Sakano et al., arXiv:1205.3005)."}, "notes": ["The bands, and so the gap, were made self-consistent with spin–orbit coupling, with no atom moved.", "Coordinates of k are in the reciprocal axes of the conventional cell.", "The remaining notes are on the crystal's structure and ground state.", "Without spin–orbit coupling, a narrow gap in r²SCAN+rVV10 of a compound of Sb, Te, Hg or Tl can be too wide as well as too narrow."], "structure": {"cell": {"a": 9.654, "c": 9.678}, "sites": [["La", "2a", 0, 0, 0], ["La", "8g", 0.128, 0.2475, 0.6217], ["Ga", "2c", 0, 0.5, 0.25], ["Te", "8g", 0.0749, 0.1751, 0.2967], ["Te", "8g", 0.0757, 0.3232, 0.9432]], "relaxed_in": "r²SCAN+rVV10", "starting_structure": "a guess, made by putting other elements into another crystal's structure, and relaxing or resizing it with learned potentials"}, "values": {"r²SCAN_gap_without_the_coupling_eV": 1.18, "r²SCAN_gap_with_the_coupling_eV": 1.15, "valence_top_at": "zone-boundary point k = (0.5, 0.5, 0.5)", "conduction_bottom_at": "Γ", "valence_spin_splitting_meV": 16, "conduction_spin_splitting_meV": 0, "conduction_spin_splitting_coefficient_α_eV_Å": 0.05}, "ground_state": {"method": "r²SCAN+rVV10", "program": "dft", "energy_above_hull_meV_per_atom": 31, "magnetic_order": "none"}, "notes_on_the_results": {"notes": ["Without the coupling, neither edge is a threefold level that lies clear of the other bands, so no split-off energy is given.", "Spins at the valence edge: the band's two branches lie 16 meV apart, with their spins along [0 0 1]. The edge is a valley away from the k-points at which time reversal makes them meet, so it has no linear coefficient. Of such points the band comes nearest to the edge at the zone-boundary point k = (0.5, 0.5, 0), 7.9 meV lower, near which its branches part by 2αk, with α of 0.20 eV Å along [1 0 0], 0.08 along [0 0 1], and next to nothing at right angles to both.", "Spins at the conduction edge: the band's two branches lie within 1 meV of each other. Near Γ they part by 2αk, with a linear coefficient α of 0.05 eV Å across [0 0 1] and next to nothing along it. The spins turn the opposite way to k as k goes round the point, in Dresselhaus's pattern. Their component along any one axis makes up at most 50% of their squared length, with each direction of k weighted by its splitting squared. Rashba's pattern makes up 0% of the spins' squared length, with the same weights."]}, "run_times": {"this_property": ["r²SCAN single point, 2 runs (14 atoms): 18 s (3×3×3 k-mesh) and 30 s (96 k-points) on 4 vCPUs (AMD EPYC).", "r²SCAN single point with band energies (14 atoms, 3×3×3 k-mesh, bands at 35 k-points): 16 s on 16 vCPUs (AMD EPYC).", "r²SCAN single point with band energies (14 atoms, 3×3×3 k-mesh, bands at 21 k-points): 50 s on 4 vCPUs (AMD EPYC).", "r²SCAN+SOC single point with band energies (14 atoms, 3×3×3 k-mesh, with a search for the band edges over many further k-points): 91 s on 16 vCPUs (AMD EPYC).", "Together these used 35 vCPU-minutes."]}}